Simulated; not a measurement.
{"formula": "C11H14N3O5P", "space_group": "P-1", "property": "refractive index and optical absorption", "method": {"name": "r²SCAN+rVV10 by independent particles, moved to HSE06's gap, without excitons, local fields, phonons or spin–orbit coupling", "program": "dft", "known_error": "In our tests on three crystals of molecules or rare-gas atoms the refractive index was 6 to 9% too high, partly because their relaxed cells are denser than the measured ones."}, "notes": ["Local fields, which are strong in a molecule or a molecular ion, would lower the index most along its bonds, and can halve the birefringence, though they hardly changed a carbonate's.", "The onsets rest on HSE06's gap, which is too narrow in such crystals, and leave out excitons, which lower a real edge and so take back much of that error, or reverse it. In our two tests, that gap lay 0.3 and 0.4 eV above the measured edge of absorption.", "Coordinates of k are in the reciprocal axes of the conventional cell.", "The remaining notes are on the crystal's structure and ground state.", "In a crystal of molecules, the gap in r²SCAN+rVV10 was typically 35 to 45% narrower than by G₀W₀ in our tests."], "values": {"refractive_index_at_long_wavelengths": 1.68, "electronic_permittivity": 2.82, "refractive_index_at_589_nm": 1.71, "refractive_index_at_589_nm_by_polarisation": {"at 25° from b": 1.56, "at 20° from a": 1.69, "at 7° from c": 1.85}, "birefringence_at_long_wavelengths": 0.257, "birefringence_at_589_nm": 0.284, "abbe_number": 35, "onset_of_direct_absorption_at_1_per_μm_eV": 5.19, "onset_above_band_gap_eV": 0.04, "onset_of_direct_absorption_at_10_per_μm_eV": 5.66, "direct_absorption_at_589_nm_per_μm": 0, "efficiency_of_an_ideal_solar_cell_0.5_μm_thick_by_direct_absorption_percent": 0.0}, "structure": {"cell": {"a": 8.112, "b": 8.5, "c": 9.865, "alpha": 77.92, "beta": 75.61, "gamma": 81.97}, "sites": [["C", "2i", 0.0137, 0.3111, 0.2372], ["C", "2i", 0.0143, 0.1414, 0.762], ["C", "2i", 0.0265, 0.2961, 0.0975], ["C", "2i", 0.0956, 0.8632, 0.3395], ["C", "2i", 0.1456, 0.3627, 0.2787], ["C", "2i", 0.1761, 0.3326, -0.0032], ["C", "2i", 0.2713, 0.9226, 0.2679], ["C", "2i", 0.2941, 0.3994, 0.1767], ["C", "2i", 0.3099, 0.3843, 0.0362], ["C", "2i", 0.3817, 0.917, 0.3753], ["C", "2i", 0.4177, 0.743, 0.4498], ["H", "2i", 0.0303, 0.9399, 0.4166], ["H", "2i", 0.0309, 0.0226, 0.8277], ["H", "2i", 0.0441, 0.7697, 0.1706], ["H", "2i", 0.0811, 0.7419, 0.9299], ["H", "2i", 0.1396, 0.177, 0.7022], ["H", "2i", 0.1331, 0.3736, 0.3882], ["H", "2i", 0.1877, 0.3231, 0.8869], ["H", "2i", 0.2523, 0.0486, 0.2157], ["H", "2i", 0.3649, 0.1042, 0.4651], ["H", "2i", 0.3984, 0.437, 0.2092], ["H", "2i", 0.3773, 0.3478, 0.4879], ["H", "2i", 0.4262, 0.4117, 0.9572], ["H", "2i", 0.505, 0.9611, 0.317], ["H", "2i", 0.4783, 0.6721, 0.3662], ["P", "2i", 0.2229, 0.6476, 0.534], ["O", "2i", 0.1151, 0.6971, 0.4164], ["O", "2i", 0.1348, 0.7358, 0.6644], ["O", "2i", 0.2421, 0.4695, 0.5763], ["O", "2i", 0.2963, 0.0143, 0.4753], ["O", "2i", 0.4734, 0.2681, 0.456], ["N", "2i", 0.3459, 0.8944, 0.9236], ["N", "2i", 0.3498, 0.8668, 0.0406], ["N", "2i", 0.3674, 0.8222, 0.1626]], "relaxed_in": "r²SCAN+rVV10", "starting_structure": "a measured one from the Crystallography Open Database"}, "ground_state": {"method": "r²SCAN+rVV10", "program": "dft", "energy_above_hull_meV_per_atom": 332, "magnetic_order": "none"}, "notes_on_the_results": {"notes": ["Every transition is moved up by 0.98 eV, which makes the least direct gap 5.19 eV, as in HSE06. The band gap in HSE06 is 5.14 eV, and without phonons nothing is absorbed between the two.", "The transition across r²SCAN+rVV10's least direct gap, at a point near k = (0.6, 0.4, 0.35), is weak: its Kane energy 2|p|²/m is 0.04 eV, as a mean over polarisations. The first transition at that point whose mean Kane energy is 1 eV or more lies 0.52 eV higher.", "Some polarisation reaches 1 per μm at 5.19 eV, and at 5.41 eV all of them do, a spread of 0.22 eV. The first polarisation lies at 30° from c and the last at 44° from b, 82° apart. In between, the strongest absorption falls back to 1.9 per μm, at 5.33 eV.", "Up to 12 eV, the mean ε₂, smoothed by 0.1 eV, has peaks of 1.4 at 5.7 eV and 4.9 at 6.7 eV.", "The remaining notes are on the crystal's structure and ground state.", "Its volume ends 5% smaller than in the measured structure from which it began. The calculation leaves out thermal and zero-point expansion."]}, "run_times": {"this_property": ["HSE06 single point with band energies (68 atoms, 12 k-points, bands at 7 k-points): 49 s on 32 vCPUs (Intel Xeon).", "r²SCAN+rVV10 single point with independent-particle optics (68 atoms, 36 k-points, 267 bands, k·p interpolation between the k-points): 48 s on 16 vCPUs (AMD EPYC).", "r²SCAN+rVV10 single point with independent-particle optics (68 atoms, 36 k-points, 1 k-point for the optics, 101 empty bands): 42 s on 16 vCPUs (Intel Xeon).", "Together these used 50 vCPU-minutes."]}}